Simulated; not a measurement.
{"formula": "CoC8O4F4·4H2O", "space_group": "P-1", "property": "relaxed structure and formation energy", "method": {"name": "r²SCAN+U+rVV10 (U = 2.3 eV on Co)", "program": "dft", "known_error": "On molecular and organic crystals with hydrogen in our tests, none with a Hubbard U, it put 14 formation energies 0.1 eV per atom below their measured enthalpies, and made volumes 5% too small, on average. Its competing phases and elements may have used one too. Put on one zero, their energies agreed within 0.13 meV per atom in nine of ten, but about one magnetic run in fifty ended in another state."}, "notes": ["The hull is built from a list of measured and predicted phases of these elements, in the same method. Most of those were relaxed by a learned potential and then loosely by DFT, which in a few left the potential's cell as it was.", "The energies of the metals with a U, and of O₂, F₂ and Cl₂, each have a shift that is fitted to measured formation enthalpies.", "In our tests on fluorides of Cr and Co, the method favoured the metal's higher valence by about 0.2 eV per metal atom, which bears on the energy above the hull.", "The formation energy leaves out zero-point energy, which matters with so much hydrogen.", "A label such as H1 counts that element's sites, in the structure's order.", "Our list of phases has no other structure of this formula, so none was compared.", "In our tests on oxides, the gap in r²SCAN with a U missed measured ones by 0.5 eV on average, and was about as often too wide as too narrow.", "r²SCAN+U+rVV10 can choose the wrong magnetic order, or give one to a crystal that really has none."], "caution": "Some of these results are doubtful; see the notes after them.", "values": {"formation_energy_eV_per_atom": -0.993, "energy_above_hull_meV_per_atom": 202, "band_gap_eV": 3.23, "gap_is_direct": false, "least_direct_gap_eV": 3.24, "density_g_per_cm3": 2.27, "volume_Å3_per_atom": 9.25, "magnetic_order": "ferromagnetic", "kind_of_order_is_decided_in_this_method": false, "net_moment_μB_per_formula_unit": 3.0, "dimensions_of_bonding": 1, "is_polar": false, "nearest_neighbours_Å": {"H–O": 0.97, "C–O": 1.25, "C–F": 1.33, "C–C": 1.38, "Co–O": 2.07}, "neighbours": {"Co": "6 O (2 at 2.07, 2 at 2.09 and 2 at 2.13 Å) [CoO₆ octahedron, angles 87 to 93°]", "H1 and H4": "1 O at 0.97 to 0.98 Å, facing 1 O at 1.78 to 1.91 Å (O–H···O 159 to 161°)", "H2": "1 O at 1.00 Å, facing 1 O at 1.63 Å (O–H···O 165°)", "H3": "1 O at 0.97 Å, facing 1 F at 2.00 Å (O–H···F 149°)", "C1": "2 O at 1.25 and 1.26 Å (126° apart) and 1 C at 1.51 Å", "C2": "3 C (2 at 1.39 and 1 at 1.51 Å)", "C3 and C4": "1 F at 1.33 to 1.34 Å and 2 C at 1.38 to 1.39 Å", "O1": "1 C at 1.25 Å", "O2": "1 C at 1.26 Å and 1 Co at 2.13 Å (C–O–Co 126°)", "O3 and O4": "2 H at 0.97 to 1.00 Å (105 to 110° apart) and 1 Co at 2.07 to 2.09 Å", "F1 and F2": "1 C at 1.33 to 1.34 Å"}, "lowest_mixture_of_other_formulas": [{"formula": "(H3O)F", "space_group": "Pnma", "share_of_atoms": 0.345, "formation_energy_eV_per_atom": -1.368, "structure_is_from": "the Materials Project"}, {"formula": "CO2", "space_group": "Pa-3", "share_of_atoms": 0.259, "formation_energy_eV_per_atom": -1.419, "structure_is_from": "the Materials Project"}, {"formula": "C", "share_of_atoms": 0.19}, {"formula": "CoF2·4H2O", "space_group": "Pca2_1", "share_of_atoms": 0.129, "formation_energy_eV_per_atom": -1.352, "structure_is_by_analogy": true}, {"formula": "CoF2", "space_group": "P4_2/mnm", "share_of_atoms": 0.078, "formation_energy_eV_per_atom": -2.341, "structure_is_from": "the Materials Project"}], "energy_above_that_mixture_meV_per_atom": 202}, "measured": ["Measured at an unlisted temperature: a = 5.169 Å, b = 6.409 Å, c = 9.396 Å, α = 72.66°, β = 88.67° and γ = 76.90° (Seidel et al., Crystal Growth & Design, 2011; COD 4501254). The relaxed volume is 7.2% smaller. In the measured cell, the relaxed fractional coordinates put every atom but H within 0.16 Å of its measured place, and every H within 0.40 Å. A measured place of H is often rough, above all where it was found with X-rays, which hardly see H and put it too near the atom that it is bonded to.", "Measured: volume 9.97 Å³/atom (293 K, diffraction)."], "structure": {"cell": {"a": 5.054, "b": 6.43, "c": 9.004, "alpha": 73.03, "beta": 91.15, "gamma": 74.65}, "sites": [["Co", "1a", 0, 0, 0], ["H", "2i", 0.1611, 0.174, 0.2119], ["H", "2i", 0.188, 0.5882, 0.0853], ["H", "2i", 0.3152, 0.6545, 0.9283], ["H", "2i", 0.4255, -0.0003, 0.1793], ["C", "2i", 0.1845, 0.3652, 0.7625], ["C", "2i", 0.3428, 0.4364, 0.6259], ["C", "2i", 0.3824, 0.3262, 0.5127], ["C", "2i", 0.4614, 0.6128, 0.6085], ["O", "2i", 0.0221, 0.5192, 0.8025], ["O", "2i", 0.2273, 0.1549, 0.8262], ["O", "2i", 0.2244, 0.0395, 0.1792], ["O", "2i", 0.2936, 0.6901, 0.0254], ["F", "2i", 0.264, 0.163, 0.5161], ["F", "2i", 0.4339, 0.7263, 0.7134]], "relaxed_in": "r²SCAN+U+rVV10 (U = 2.3 eV on Co)", "before_relaxation": {"source": "a measured one from the Crystallography Open Database", "space_group": "P-1", "cell": {"a": 5.169, "b": 6.409, "c": 9.396, "alpha": 72.66, "beta": 88.67, "gamma": 76.9}, "sites": [["Co", "1a", 0, 0, 0], ["H", "2i", 0.21, 0.187, 0.179], ["H", "2i", 0.211, 0.583, 0.087], ["H", "2i", 0.35, 0.67, 0.927], ["H", "2i", 0.415, 0.028, 0.169], ["C", "2i", 0.1829, 0.3648, 0.7607], ["C", "2i", 0.3475, 0.4319, 0.6257], ["C", "2i", 0.3755, 0.3269, 0.5145], ["C", "2i", 0.4717, 0.6073, 0.6075], ["O", "2i", 0.0231, 0.5178, 0.7937], ["O", "2i", 0.225, 0.1573, 0.8272], ["O", "2i", 0.2289, 0.0452, 0.1627], ["O", "2i", 0.2763, 0.6972, 0.0141], ["F", "2i", 0.2508, 0.1639, 0.5214], ["F", "2i", 0.4555, 0.7171, 0.7097]]}}, "notes_on_the_results": {"notes": ["DFT reaches this structure both by itself and after a learned potential has taken the relaxation's first steps. No distortion of lower symmetry was looked for, except any that an order of spins or orbitals brings, so the crystal may be unstable against one.", "Another state ties with parallel spins, which are shown by convention.", "The lowest orders that were compared lie within 1 meV per magnetic atom of each other, so in this method the crystal would order only below about 10 K, if at all, unless other pairs of spins couple more strongly.", "Its volume ends 7% smaller than in the measured structure from which it began. The calculation leaves out thermal and zero-point expansion.", "The strongest bonds, judged by their lengths, form chains, and the shortest contact between those is H–O at 1.78 Å. Between atoms other than H it is O–O at 2.73 Å.", "The formation energy is relative to Co's fitted energy, H₂ molecules, graphite, O₂'s fitted energy and F₂'s fitted energy.", "The magnetic order is undecided, since the lowest states are too close to rank with confidence.", "Occupations of the d shells' natural orbitals, out of 1 for each spin, with U = 2.3 eV on Co: Co, majority 1.00 × 4, 0.99 and minority 1.00, 0.99, 0.11, 0.10, 0.03.", "The electrons with a U may settle in several states, and this is the lowest that a search found in this cell.", "The band gap is indirect, from the zone-boundary point k = (0.5, 0.5, 0) to the zone-boundary point k = (0.5, 0, 0). Both edges of the gap belong to the minority spin. The least direct gap within one spin lies at the zone-boundary point k = (0.5, 0.5, 0). Here k is in the reciprocal axes of the conventional cell."]}, "run_times": {"relaxation_and_ground_state": ["The learned potential PET-OMat, first guess at the structure, which DFT may not use (29 atoms): 20 s on 4 vCPUs (AMD EPYC).", "r²SCAN+U+rVV10 single point, 20 runs: from 7 s (29 atoms, 48 k-points, light settings) to 23 s (58 atoms, 24 k-points, spin-polarised, light settings) on 16 vCPUs (AMD EPYC), summing to 4.7 min.", "r²SCAN+U+rVV10 search for the lowest filling of the orbitals, 3 runs (29 atoms, 12 k-points, spin-polarised, light settings): 25 to 85 s each on 16 vCPUs (AMD EPYC), summing to 2.5 min.", "r²SCAN+U+rVV10 relaxation, 7 runs (spin-polarised): from 18 s (29 atoms, 24 k-points, 2 steps) to 87 s (58 atoms, 80 k-points, 2 steps) on 16 vCPUs (AMD EPYC), summing to 5.0 min.", "r²SCAN+U+rVV10 single point with band energies, 2 runs (29 atoms, 160 k-points, spin-polarised): 30 s (bands at 23 k-points) and 34 s (bands at 102 k-points) on 16 vCPUs (AMD EPYC).", "Together these used 3.6 vCPU-hours."]}}